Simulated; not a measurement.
{"formula": "C2H2CuN3", "space_group": "P-1", "property": "band gap", "method": {"name": "HSE06, without phonons or spin–orbit coupling, but for the values that name the coupling", "program": "dft", "known_error": "In our tests on 80 compounds of Cu or Ag, HSE06 missed the measured gap by 0.35 eV on average, and was usually too narrow."}, "notes": ["HSE06's band edges were sought on its k-mesh, at points where the ground state's bands lie at or near their edges, and where its own levels pointed to a narrower gap. So a place that symmetry doesn't fix is usually taken from those bands, and is only rough.", "Coordinates of k are in the reciprocal axes of the conventional cell."], "values": {"band_gap_eV": 3.62, "gap_type": "indirect", "valence_top_at": "near k = (0.18, 0.17, −0.04)", "conduction_bottom_at": "zone-boundary point k = (0.5, 0, 0.5)", "least_direct_gap_eV": 3.76, "least_direct_gap_at": "zone-boundary point k = (0.5, 0, 0.5)", "band_gap_with_spin_orbit_eV": 3.6}, "structure": {"cell": {"a": 7.593, "b": 8.417, "c": 10.453, "alpha": 79.82, "beta": 78.66, "gamma": 81.54}, "sites": [["Cu", "2i", 0.0796, 0.1631, 0.472], ["Cu", "2i", 0.1755, 0.6053, 0.7564], ["Cu", "2i", 0.3604, 0.9185, 0.9714], ["Cu", "2i", 0.4153, 0.3222, 0.2648], ["C", "2i", 0.0556, 0.1429, 0.094], ["C", "2i", 0.1773, 0.6031, 0.3701], ["C", "2i", 0.217, 0.016, 0.23], ["C", "2i", 0.2371, 0.0893, 0.7205], ["C", "2i", 0.2599, 0.4675, 0.0208], ["C", "2i", 0.3068, 0.4517, 0.5151], ["C", "2i", 0.3425, 0.9211, 0.5902], ["C", "2i", 0.4159, 0.3358, 0.876], ["N", "2i", 0.0002, 0.2087, 0.2033], ["N", "2i", 0.1061, 0.1257, 0.2921], ["N", "2i", 0.117, 0.6657, 0.4807], ["N", "2i", 0.1915, 0.0212, 0.1052], ["N", "2i", 0.2029, 0.5664, 0.5756], ["N", "2i", 0.2305, 0.0598, 0.5989], ["N", "2i", 0.2804, 0.4578, 0.8911], ["N", "2i", 0.297, 0.4688, 0.3859], ["N", "2i", 0.3461, 0.9776, 0.7832], ["N", "2i", 0.3732, 0.3605, 0.0821], ["N", "2i", 0.4155, 0.8677, 0.6973], ["N", "2i", 0.4748, 0.2736, 0.9873], ["H", "2i", -0.004, 0.1812, 0.0062], ["H", "2i", 0.135, 0.6552, 0.2774], ["H", "2i", 0.1634, 0.1932, 0.7627], ["H", "2i", 0.1604, 0.5524, 0.07], ["H", "2i", 0.3186, 0.9338, 0.2744], ["H", "2i", 0.3696, 0.8587, 0.5055], ["H", "2i", 0.3909, 0.3552, 0.5642], ["H", "2i", 0.4715, 0.2935, 0.7832]], "relaxed_in": "r²SCAN+rVV10", "starting_structure": "a measured one from the Crystallography Open Database"}, "ground_state": {"method": "r²SCAN+rVV10", "program": "dft", "energy_above_hull_meV_per_atom": 212, "band_gap_eV": 2.14, "magnetic_order": "none"}, "notes_on_the_results": {"notes": ["The gap with spin–orbit coupling is HSE06's, less the 0.02 eV that the coupling takes from the gap in r²SCAN on this structure.", "The remaining notes are on the crystal's structure and ground state.", "Its volume ends 8% smaller than in the measured structure from which it began. The calculation leaves out thermal and zero-point expansion."]}, "run_times": {"this_property": ["HSE06 single point with band energies (64 atoms, 18 k-points, bands at 7 k-points): 49 s on 32 vCPUs (AMD EPYC).", "r²SCAN single point, 2 runs (64 atoms): 10 s (18 k-points) and 30 s (72 k-points) on 16 vCPUs (AMD EPYC).", "r²SCAN single point with band energies, 2 runs (64 atoms, 18 k-points): 22 s (bands at 37 k-points) and 37 s (bands at 81 k-points) on 16 vCPUs (AMD EPYC).", "r²SCAN+SOC single point with band energies (64 atoms, 18 k-points, with a search for the band edges over many further k-points): 49 s on 16 vCPUs (AMD EPYC).", "Together these used 66 vCPU-minutes.", "Of these, the runs added for a study of the band edges with spin–orbit coupling (methods run: r²SCAN, r²SCAN+SOC) used 39 vCPU-minutes.", "A calculation may also rest on runs that weren't added for it."]}}